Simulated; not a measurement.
{"formula": "Ba3Sb2O6", "space_group": "P-1", "property": "infrared spectrum", "method": {"name": "r²SCAN, from the harmonic vibrations at Γ and the Born charges", "program": "dft", "known_error": "In our tests of r²SCAN on 200 measured infrared and Raman lines of 41 crystals, half of the frequencies were within 1.6% and nine in ten within 7%, soft ones worst, but no intensity was compared with a measurement."}, "notes": ["By symmetry, the optical modes are 48Ag, seen in Raman spectra alone; and 48Au, seen in infrared spectra alone.", "Only a few kinds of bond are examined in naming a mode's motion, so it may also stretch others.", "The lines are at their harmonic, transverse frequencies. Stability away from Γ wasn't calculated. Intensities are areas, averaged over directions and for a mole of the formula as it's written. A relative one has the largest as 100, and is null where symmetry forbids the line. Only the main shares of the kinetic energy are given.", "The values leave out spin–orbit coupling.", "The remaining notes are on the crystal's structure and ground state.", "The gap in r²SCAN is typically 20 to 30% too narrow, by our tests."], "caution": "Some of these results are doubtful; see the notes after them.", "values": {"infrared_active_lines": 48, "strongest_line_cm-1": 604, "its_intensity_km_per_mol": 741, "total_intensity_km_per_mol": 6567, "highest_polar_longitudinal_frequency_cm-1": 699, "lines": [{"frequency_cm-1": 39, "symmetry": "Au", "relative_intensity": 3, "raman_active": false, "kinetic_energy": "Ba 55%, O 35%"}, {"frequency_cm-1": 41, "symmetry": "Ag", "relative_intensity": null, "raman_active": true, "kinetic_energy": "Ba 77%"}, {"frequency_cm-1": 45, "symmetry": "Au", "relative_intensity": 4, "raman_active": false, "kinetic_energy": "Ba 56%, O 24%, Sb 20%"}, {"frequency_cm-1": 47, "symmetry": "Ag", "relative_intensity": null, "raman_active": true, "kinetic_energy": "Ba 64%, Sb 20%, O 16%"}, {"frequency_cm-1": 50, "symmetry": "Au", "relative_intensity": 5, "raman_active": false, "kinetic_energy": "Ba 51%, Sb 26%, O 23%"}, {"frequency_cm-1": 52, "symmetry": "Ag", "relative_intensity": null, "raman_active": true, "kinetic_energy": "Ba 51%, O 35%"}, {"frequency_cm-1": 54, "symmetry": "Ag", "relative_intensity": null, "raman_active": true, "kinetic_energy": "Ba 63%, Sb 21%, O 16%"}, {"frequency_cm-1": 56, "symmetry": "Au", "relative_intensity": 8, "raman_active": false, "kinetic_energy": "Ba 59%, Sb 24%, O 17%"}, {"frequency_cm-1": 57, "symmetry": "Ag", "relative_intensity": null, "raman_active": true, "kinetic_energy": "Ba 61%, Sb 28%"}, {"frequency_cm-1": 63, "symmetry": "Au", "relative_intensity": 0, "raman_active": false, "kinetic_energy": "Ba 65%, Sb 21%"}, {"frequency_cm-1": 66, "symmetry": "Ag", "relative_intensity": null, "raman_active": true, "kinetic_energy": "Ba 63%, Sb 23%"}, {"frequency_cm-1": 67, "symmetry": "Ag", "relative_intensity": null, "raman_active": true, "kinetic_energy": "Ba 69%, Sb 21%"}, {"frequency_cm-1": 69, "symmetry": "Au", "relative_intensity": 9, "raman_active": false, "kinetic_energy": "Ba 59%, Sb 23%, O 18%"}, {"frequency_cm-1": 72, "symmetry": "Au", "relative_intensity": 4, "raman_active": false, "kinetic_energy": "Ba 51%, Sb 36%"}, {"frequency_cm-1": 74, "symmetry": "Ag", "relative_intensity": null, "raman_active": true, "kinetic_energy": "Ba 54%, Sb 27%, O 19%"}, {"frequency_cm-1": 77, "symmetry": "Au", "relative_intensity": 2, "raman_active": false, "kinetic_energy": "Ba 44%, Sb 42%"}, {"frequency_cm-1": 79, "symmetry": "Ag", "relative_intensity": null, "raman_active": true, "kinetic_energy": "Ba 56%, Sb 28%, O 16%"}, {"frequency_cm-1": 80, "symmetry": "Au", "relative_intensity": 3, "raman_active": false, "kinetic_energy": "Ba 64%, Sb 19%, O 16%"}, {"frequency_cm-1": 83, "symmetry": "Ag", "relative_intensity": null, "raman_active": true, "kinetic_energy": "Ba 44%, Sb 37%, O 20%"}, {"frequency_cm-1": 84, "symmetry": "Au", "relative_intensity": 2, "raman_active": false, "kinetic_energy": "Ba 65%, Sb 24%"}, {"frequency_cm-1": 91, "symmetry": "Ag", "relative_intensity": null, "raman_active": true, "kinetic_energy": "Sb 39%, Ba 34%, O 28%"}, {"frequency_cm-1": 91, "symmetry": "Au", "relative_intensity": 5, "raman_active": false, "kinetic_energy": "Ba 46%, Sb 33%, O 21%"}, {"frequency_cm-1": 92, "symmetry": "Ag", "relative_intensity": null, "raman_active": true, "kinetic_energy": "Sb 43%, O 31%, Ba 26%", "motion": "shifts SbO₃ groups"}, {"frequency_cm-1": 93, "symmetry": "Au", "relative_intensity": 2, "raman_active": false, "kinetic_energy": "Ba 66%, Sb 18%, O 16%"}, {"frequency_cm-1": 96, "symmetry": "Ag", "relative_intensity": null, "raman_active": true, "kinetic_energy": "Ba 46%, Sb 38%, O 16%"}, {"frequency_cm-1": 98, "symmetry": "Au", "relative_intensity": 2, "raman_active": false, "kinetic_energy": "Ba 60%, Sb 24%, O 16%"}, {"frequency_cm-1": 100, "symmetry": "Ag", "relative_intensity": null, "raman_active": true, "kinetic_energy": "Sb 57%, Ba 22%, O 21%", "motion": "shifts SbO₃ groups"}, {"frequency_cm-1": 107, "symmetry": "Ag", "relative_intensity": null, "raman_active": true, "kinetic_energy": "Ba 69%, Sb 17%"}, {"frequency_cm-1": 108, "symmetry": "Ag", "relative_intensity": null, "raman_active": true, "kinetic_energy": "Ba 59%, Sb 23%, O 18%"}, {"frequency_cm-1": 111, "symmetry": "Au", "relative_intensity": 9, "raman_active": false, "kinetic_energy": "Ba 46%, Sb 37%, O 17%"}, {"frequency_cm-1": 116, "symmetry": "Ag", "relative_intensity": null, "raman_active": true, "kinetic_energy": "Ba 46%, Sb 31%, O 23%"}, {"frequency_cm-1": 116, "symmetry": "Au", "relative_intensity": 2, "raman_active": false, "kinetic_energy": "Ba 57%, O 29%"}, {"frequency_cm-1": 117, "symmetry": "Au", "relative_intensity": 16, "raman_active": false, "kinetic_energy": "Ba 60%, Sb 20%, O 20%"}, {"frequency_cm-1": 120, "symmetry": "Ag", "relative_intensity": null, "raman_active": true, "kinetic_energy": "O 49%, Ba 28%, Sb 22%"}, {"frequency_cm-1": 122, "symmetry": "Au", "relative_intensity": 19, "raman_active": false, "kinetic_energy": "O 44%, Ba 44%"}, {"frequency_cm-1": 126, "symmetry": "Ag", "relative_intensity": null, "raman_active": true, "kinetic_energy": "O 58%, Ba 23%, Sb 18%"}, {"frequency_cm-1": 129, "symmetry": "Ag", "relative_intensity": null, "raman_active": true, "kinetic_energy": "Sb 50%, Ba 29%, O 22%"}, {"frequency_cm-1": 129, "symmetry": "Au", "relative_intensity": 4, "raman_active": false, "kinetic_energy": "Ba 54%, O 24%, Sb 22%"}, {"frequency_cm-1": 134, "symmetry": "Ag", "relative_intensity": null, "raman_active": true, "kinetic_energy": "Ba 37%, O 36%, Sb 27%"}, {"frequency_cm-1": 135, "symmetry": "Au", "relative_intensity": 0, "raman_active": false, "kinetic_energy": "O 46%, Ba 31%, Sb 24%"}, {"frequency_cm-1": 139, "symmetry": "Au", "relative_intensity": 13, "raman_active": false, "kinetic_energy": "Sb 40%, Ba 38%, O 22%"}, {"frequency_cm-1": 141, "symmetry": "Au", "relative_intensity": 8, "raman_active": false, "kinetic_energy": "Ba 59%, Sb 26%"}, {"frequency_cm-1": 142, "symmetry": "Ag", "relative_intensity": null, "raman_active": true, "kinetic_energy": "O 36%, Sb 33%, Ba 31%"}, {"frequency_cm-1": 146, "symmetry": "Au", "relative_intensity": 4, "raman_active": false, "kinetic_energy": "Ba 49%, Sb 31%, O 20%"}, {"frequency_cm-1": 150, "symmetry": "Au", "relative_intensity": 24, "raman_active": false, "kinetic_energy": "O 58%, Ba 33%"}, {"frequency_cm-1": 154, "symmetry": "Ag", "relative_intensity": null, "raman_active": true, "kinetic_energy": "O 49%, Ba 39%"}, {"frequency_cm-1": 157, "symmetry": "Ag", "relative_intensity": null, "raman_active": true, "kinetic_energy": "Ba 35%, Sb 35%, O 30%"}, {"frequency_cm-1": 158, "symmetry": "Au", "relative_intensity": 3, "raman_active": false, "kinetic_energy": "O 62%, Sb 21%, Ba 17%", "motion": "turns SbO₃ groups"}, {"frequency_cm-1": 162, "symmetry": "Au", "relative_intensity": 1, "raman_active": false, "kinetic_energy": "O 43%, Ba 35%, Sb 23%"}, {"frequency_cm-1": 164, "symmetry": "Ag", "relative_intensity": null, "raman_active": true, "kinetic_energy": "O 71%, Sb 18%", "motion": "turns SbO₃ groups"}, {"frequency_cm-1": 172, "symmetry": "Au", "relative_intensity": 5, "raman_active": false, "kinetic_energy": "O 79%", "motion": "turns SbO₃ groups"}, {"frequency_cm-1": 172, "symmetry": "Ag", "relative_intensity": null, "raman_active": true, "kinetic_energy": "O 79%", "motion": "turns SbO₃ groups"}, {"frequency_cm-1": 180, "symmetry": "Ag", "relative_intensity": null, "raman_active": true, "kinetic_energy": "O 80%", "motion": "turns SbO₃ groups"}, {"frequency_cm-1": 185, "symmetry": "Au", "relative_intensity": 8, "raman_active": false, "kinetic_energy": "O 78%", "motion": "turns SbO₃ groups"}, {"frequency_cm-1": 188, "symmetry": "Ag", "relative_intensity": null, "raman_active": true, "kinetic_energy": "O 53%, Sb 27%, Ba 20%"}, {"frequency_cm-1": 190, "symmetry": "Au", "relative_intensity": 7, "raman_active": false, "kinetic_energy": "O 75%, Ba 17%", "motion": "turns SbO₃ groups"}, {"frequency_cm-1": 197, "symmetry": "Au", "relative_intensity": 6, "raman_active": false, "kinetic_energy": "O 75%, Ba 16%", "motion": "turns SbO₃ groups"}, {"frequency_cm-1": 205, "symmetry": "Ag", "relative_intensity": null, "raman_active": true, "kinetic_energy": "O 89%", "motion": "turns SbO₃ groups"}, {"frequency_cm-1": 211, "symmetry": "Ag", "relative_intensity": null, "raman_active": true, "kinetic_energy": "O 84%", "motion": "turns SbO₃ groups"}, {"frequency_cm-1": 214, "symmetry": "Au", "relative_intensity": 12, "raman_active": false, "kinetic_energy": "O 91%", "motion": "turns SbO₃ groups"}, {"frequency_cm-1": 278, "symmetry": "Au", "relative_intensity": 21, "raman_active": false, "kinetic_energy": "O 91%", "motion": "bends SbO₃ groups"}, {"frequency_cm-1": 279, "symmetry": "Ag", "relative_intensity": null, "raman_active": true, "kinetic_energy": "O 95%", "motion": "bends SbO₃ groups"}, {"frequency_cm-1": 281, "symmetry": "Au", "relative_intensity": 12, "raman_active": false, "kinetic_energy": "O 96%", "motion": "bends SbO₃ groups"}, {"frequency_cm-1": 285, "symmetry": "Ag", "relative_intensity": null, "raman_active": true, "kinetic_energy": "O 95%", "motion": "bends SbO₃ groups"}, {"frequency_cm-1": 290, "symmetry": "Au", "relative_intensity": 14, "raman_active": false, "kinetic_energy": "O 90%", "motion": "bends SbO₃ groups"}, {"frequency_cm-1": 294, "symmetry": "Ag", "relative_intensity": null, "raman_active": true, "kinetic_energy": "O 93%", "motion": "bends SbO₃ groups"}, {"frequency_cm-1": 302, "symmetry": "Ag", "relative_intensity": null, "raman_active": true, "kinetic_energy": "O 94%", "motion": "bends SbO₃ groups"}, {"frequency_cm-1": 305, "symmetry": "Au", "relative_intensity": 53, "raman_active": false, "kinetic_energy": "O 85%", "motion": "bends SbO₃ groups"}, {"frequency_cm-1": 309, "symmetry": "Ag", "relative_intensity": null, "raman_active": true, "kinetic_energy": "O 87%", "motion": "bends SbO₃ groups"}, {"frequency_cm-1": 310, "symmetry": "Au", "relative_intensity": 18, "raman_active": false, "kinetic_energy": "O 91%", "motion": "bends SbO₃ groups"}, {"frequency_cm-1": 325, "symmetry": "Ag", "relative_intensity": null, "raman_active": true, "kinetic_energy": "O 89%", "motion": "bends SbO₃ groups"}, {"frequency_cm-1": 325, "symmetry": "Au", "relative_intensity": 53, "raman_active": false, "kinetic_energy": "O 91%", "motion": "bends SbO₃ groups"}, {"frequency_cm-1": 341, "symmetry": "Au", "relative_intensity": 3, "raman_active": false, "kinetic_energy": "O 86%", "motion": "bends SbO₃ groups"}, {"frequency_cm-1": 357, "symmetry": "Ag", "relative_intensity": null, "raman_active": true, "kinetic_energy": "O 91%", "motion": "bends SbO₃ groups"}, {"frequency_cm-1": 358, "symmetry": "Au", "relative_intensity": 14, "raman_active": false, "kinetic_energy": "O 92%", "motion": "bends SbO₃ groups"}, {"frequency_cm-1": 366, "symmetry": "Ag", "relative_intensity": null, "raman_active": true, "kinetic_energy": "O 94%", "motion": "bends SbO₃ groups"}, {"frequency_cm-1": 385, "symmetry": "Au", "relative_intensity": 12, "raman_active": false, "kinetic_energy": "O 92%", "motion": "bends SbO₃ groups"}, {"frequency_cm-1": 397, "symmetry": "Ag", "relative_intensity": null, "raman_active": true, "kinetic_energy": "O 92%", "motion": "bends SbO₃ groups"}, {"frequency_cm-1": 567, "symmetry": "Au", "relative_intensity": 51, "raman_active": false, "kinetic_energy": "O 89%", "motion": "stretches Sb–O antisymmetrically"}, {"frequency_cm-1": 571, "symmetry": "Ag", "relative_intensity": null, "raman_active": true, "kinetic_energy": "O 89%", "motion": "stretches Sb–O antisymmetrically"}, {"frequency_cm-1": 578, "symmetry": "Au", "relative_intensity": 74, "raman_active": false, "kinetic_energy": "O 88%", "motion": "stretches Sb–O antisymmetrically"}, {"frequency_cm-1": 582, "symmetry": "Ag", "relative_intensity": null, "raman_active": true, "kinetic_energy": "O 89%", "motion": "stretches Sb–O antisymmetrically"}, {"frequency_cm-1": 584, "symmetry": "Au", "relative_intensity": 67, "raman_active": false, "kinetic_energy": "O 88%", "motion": "stretches Sb–O antisymmetrically"}, {"frequency_cm-1": 588, "symmetry": "Au", "relative_intensity": 93, "raman_active": false, "kinetic_energy": "O 90%", "motion": "stretches Sb–O antisymmetrically"}, {"frequency_cm-1": 592, "symmetry": "Ag", "relative_intensity": null, "raman_active": true, "kinetic_energy": "O 89%", "motion": "stretches Sb–O antisymmetrically"}, {"frequency_cm-1": 598, "symmetry": "Ag", "relative_intensity": null, "raman_active": true, "kinetic_energy": "O 88%", "motion": "stretches Sb–O antisymmetrically"}, {"frequency_cm-1": 604, "symmetry": "Au", "relative_intensity": 100, "raman_active": false, "kinetic_energy": "O 88%", "motion": "stretches Sb–O antisymmetrically"}, {"frequency_cm-1": 612, "symmetry": "Ag", "relative_intensity": null, "raman_active": true, "kinetic_energy": "O 90%", "motion": "stretches Sb–O antisymmetrically"}, {"frequency_cm-1": 617, "symmetry": "Au", "relative_intensity": 36, "raman_active": false, "kinetic_energy": "O 90%", "motion": "stretches Sb–O antisymmetrically"}, {"frequency_cm-1": 652, "symmetry": "Ag", "relative_intensity": null, "raman_active": true, "kinetic_energy": "O 90%", "motion": "stretches Sb–O antisymmetrically"}, {"frequency_cm-1": 659, "symmetry": "Au", "relative_intensity": 64, "raman_active": false, "kinetic_energy": "O 93%", "motion": "stretches Sb–O symmetrically"}, {"frequency_cm-1": 669, "symmetry": "Ag", "relative_intensity": null, "raman_active": true, "kinetic_energy": "O 93%", "motion": "stretches Sb–O symmetrically"}, {"frequency_cm-1": 679, "symmetry": "Au", "relative_intensity": 9, "raman_active": false, "kinetic_energy": "O 92%", "motion": "stretches Sb–O symmetrically"}, {"frequency_cm-1": 682, "symmetry": "Ag", "relative_intensity": null, "raman_active": true, "kinetic_energy": "O 93%", "motion": "stretches Sb–O symmetrically"}, {"frequency_cm-1": 690, "symmetry": "Au", "relative_intensity": 0, "raman_active": false, "kinetic_energy": "O 92%", "motion": "stretches Sb–O"}, {"frequency_cm-1": 697, "symmetry": "Ag", "relative_intensity": null, "raman_active": true, "kinetic_energy": "O 93%", "motion": "stretches Sb–O symmetrically"}]}, "structure": {"cell": {"a": 6.166, "b": 9.799, "c": 12.159, "alpha": 105.02, "beta": 90.39, "gamma": 107.98}, "sites": [["Ba", "1a", 0, 0, 0], ["Ba", "2i", 0.1498, 0.2753, 0.7886], ["Ba", "2i", 0.2201, 0.3971, 0.2041], ["Ba", "2i", 0.3893, 0.7895, 0.4392], ["Ba", "2i", 0.4866, 0.966, 0.7996], ["Sb", "2i", 0.0453, 0.0986, 0.3777], ["Sb", "2i", 0.2387, 0.4956, 0.583], ["Sb", "2i", 0.3167, 0.6644, 0.9936], ["O", "2i", 0.0102, 0.5654, 0.3223], ["O", "2i", 0.0276, 0.1108, 0.22], ["O", "2i", 0.0664, 0.7487, 0.012], ["O", "2i", 0.2056, 0.9514, 0.3455], ["O", "2i", 0.2663, 0.0384, 0.6386], ["O", "2i", 0.3776, 0.7082, 0.6556], ["O", "2i", 0.3907, 0.68, 0.1516], ["O", "2i", 0.4353, 0.4184, 0.6584], ["O", "2i", 0.4365, 0.1616, 0.0205]], "relaxed_in": "r²SCAN", "starting_structure": "a measured one from the Crystallography Open Database"}, "ground_state": {"method": "r²SCAN", "program": "dft", "energy_above_hull_meV_per_atom": 0, "magnetic_order": "none"}, "notes_on_the_results": {"notes": ["The second strongest line, at 588 cm⁻¹, is 93% as strong as the strongest, so a small error could make them change places.", "The Born charges, as means over directions and each element's atoms, are 2.79 for Ba, 2.32 for Sb and −2.17 for O. A line's dipole needn't follow from the mean Born charges, since their principal values run from 1.67 to 2.83 for Sb and from −3.61 to −1.32 for O."]}, "run_times": {"this_property": ["r²SCAN DFPT Γ-point phonons, permittivity and Born charges with their ground state (33 atoms, 18 k-points, further k-points of its own for the field's response): 3.0 min on 16 vCPUs (AMD EPYC).", "r²SCAN DFPT Γ-point phonons with their ground state (33 atoms, 72 k-points): 12 min on 16 vCPUs (AMD EPYC).", "Together these used 4.1 vCPU-hours."]}}